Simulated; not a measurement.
{"formula": "Nb2Se9", "space_group": "P-1", "property": "phonon spectrum", "method": {"name": "harmonic phonons by finite displacements in r²SCAN+rVV10", "program": "The DFT code for the forces and phonopy 4.13 for the interpolation, with our own scripts for the force constants and sums", "known_error": "In our tests of r²SCAN on insulators without moments, the highest optical frequency at Γ, without any longitudinal shift, was typically 1.3% from the measured one (91 crystals) and the entropy at 298 K 1.2% (62), with nine in ten within about 6 and 4%, but one soft polar mode was 30% too low."}, "notes": ["The force constants are from frozen waves at 8 distinct wavevectors, on a superlattice that is at least 16 Å across.", "The LO–TO splitting is from Born charges and ε∞ found by perturbation theory with r²SCAN.", "The sums over the modes are given whether or not the crystal survives to each temperature, and leave out anharmonicity and thermal expansion.", "An instability between the calculated wavevectors could be missed, as could a weak one to a uniform strain.", "The Debye temperature is that of a Debye spectrum with the same mean frequency, and can lie far from the usual one, which rests on the sound waves.", "The dispersion's lines are in the reciprocal axes of the conventional cell, and run from Γ up to the wave that doubles the primitive cell. A point with * is interpolated, which is least sure for the lowest branches, and can make a real mode imaginary. At ζ = 0 the longitudinal modes have their shift for that direction.", "Wavevectors q are in the reciprocal axes of the conventional cell."], "caution": "The crystal's structure or ground state is in some doubt; see the notes after the results.", "structure": {"cell": {"a": 8.213, "b": 8.351, "c": 8.464, "alpha": 98.83, "beta": 94.66, "gamma": 91.96}, "sites": [["Nb", "2i", 0.0838, 0.1375, 0.1023], ["Nb", "2i", 0.4109, 0.4022, 0.3626], ["Se", "2i", 0.0515, 0.5936, 0.7793], ["Se", "2i", 0.0759, 0.8405, 0.1747], ["Se", "2i", 0.1089, 0.2878, 0.4146], ["Se", "2i", 0.1666, 0.0258, 0.8104], ["Se", "2i", 0.2303, 0.4265, 0.0884], ["Se", "2i", 0.311, 0.6824, 0.5046], ["Se", "2i", 0.4046, 0.0954, 0.1913], ["Se", "2i", 0.4646, 0.3039, 0.6445], ["Se", "2i", 0.4734, 0.6889, 0.917]], "relaxed_in": "r²SCAN+rVV10", "starting_structure": "a calculated one from the Materials Project"}, "values": {"has_imaginary_modes": false, "highest_frequency_cm-1": 328, "optical_frequencies_at_gamma_cm-1": [24, 36, 45, 47, 53, 60, 60, 67, 74, 84, 88, 89, 97, 98, 100, 104, 106, 111, 111, 120, 121, 128, 133, 134, 138, 139, 140, 144, 145, 153, 158, 158, 160, 160, 163, 166, 170, 174, 174, 176, 178, 188, 188, 241, 248, 252, 254, 254, 260, 266, 267, 268, 273, 280, 283, 285, 287, 292, 298, 323, 324, 326, 327], "frequencies_at_zone_boundary_cm-1": {"q = (0, 1/2, 1/2)": [17, 22, 27, 36, 44, 45, 49, 50, 56, 59, 71, 75, 86, 87, 91, 97, 99, 99, 103, 104, 110, 112, 116, 121, 130, 132, 133, 136, 136, 139, 144, 145, 153, 156, 160, 160, 161, 165, 167, 169, 172, 176, 177, 177, 185, 189, 244, 245, 253, 255, 255, 260, 266, 268, 268, 272, 281, 281, 285, 288, 292, 298, 322, 324, 326, 328], "q = (0, 0, 1/2)": [20, 25, 26, 38, 40, 41, 52, 54, 60, 65, 66, 70, 81, 83, 86, 91, 99, 100, 107, 109, 110, 112, 116, 117, 129, 132, 133, 135, 140, 142, 147, 149, 150, 151, 160, 160, 162, 164, 166, 168, 174, 174, 177, 178, 186, 188, 243, 246, 251, 253, 259, 261, 264, 266, 269, 273, 282, 282, 286, 287, 294, 295, 322, 324, 326, 327], "q = (0, 1/2, 0)": [20, 26, 30, 36, 38, 41, 51, 56, 59, 63, 69, 72, 82, 82, 84, 87, 100, 102, 108, 109, 110, 111, 116, 118, 130, 130, 133, 135, 141, 142, 148, 149, 151, 151, 160, 162, 162, 164, 167, 167, 173, 174, 177, 178, 186, 188, 243, 245, 252, 252, 259, 261, 265, 266, 268, 273, 283, 283, 284, 287, 294, 296, 323, 324, 325, 327], "q = (1/2, 1/2, 0)": [22, 25, 32, 41, 43, 47, 49, 56, 60, 63, 79, 83, 88, 93, 94, 95, 97, 98, 104, 108, 112, 116, 119, 122, 128, 132, 132, 134, 139, 140, 144, 148, 153, 158, 158, 160, 161, 163, 169, 169, 173, 175, 176, 176, 185, 188, 243, 246, 251, 254, 255, 261, 266, 267, 269, 272, 280, 283, 285, 290, 293, 295, 323, 324, 325, 326], "q = (1/2, 0, 1/2)": [23, 30, 33, 36, 44, 45, 52, 53, 59, 60, 79, 84, 87, 92, 94, 96, 98, 104, 107, 108, 109, 116, 117, 120, 128, 131, 133, 135, 139, 141, 144, 148, 152, 158, 159, 161, 161, 163, 168, 169, 173, 174, 176, 177, 185, 188, 242, 247, 251, 254, 254, 261, 266, 267, 269, 272, 280, 284, 285, 290, 292, 295, 322, 324, 326, 326], "q = (1/2, 0, 0)": [25, 29, 29, 33, 38, 43, 56, 57, 61, 65, 74, 76, 81, 83, 95, 95, 99, 107, 110, 111, 115, 117, 118, 120, 129, 129, 134, 135, 141, 142, 147, 149, 149, 151, 161, 161, 162, 164, 167, 169, 174, 174, 178, 178, 186, 186, 243, 245, 252, 253, 258, 259, 265, 266, 268, 272, 282, 282, 286, 286, 294, 296, 322, 324, 326, 327], "q = (1/2, 1/2, 1/2)": [28, 29, 33, 37, 42, 44, 53, 55, 66, 67, 76, 78, 85, 86, 94, 96, 98, 103, 108, 109, 116, 116, 118, 122, 130, 130, 133, 133, 140, 142, 146, 147, 149, 150, 161, 161, 163, 164, 168, 169, 174, 174, 176, 176, 186, 186, 244, 244, 253, 253, 260, 260, 265, 266, 270, 272, 282, 282, 285, 286, 294, 296, 322, 324, 326, 327]}, "dispersion_cm-1": {"(ζ, 0, 0)": {"ζ = 0": [0, 0, 0, 24, 36, 47, 47, 53, 60, 62, 67, 82, 86, 88, 97, 98, 99, 103, 104, 106, 111, 111, 120, 121, 128, 133, 134, 138, 139, 140, 144, 145, 153, 158, 159, 160, 160, 163, 166, 170, 174, 174, 176, 178, 188, 188, 241, 248, 252, 254, 255, 260, 266, 268, 268, 273, 280, 283, 285, 287, 292, 298, 323, 324, 326, 327], "ζ = 1/4*": [14, 16, 29, 30, 35, 42, 50, 57, 59, 69, 72, 78, 83, 88, 94, 97, 98, 104, 104, 111, 113, 114, 120, 121, 128, 131, 135, 135, 140, 142, 143, 146, 152, 155, 160, 161, 162, 163, 167, 169, 174, 174, 177, 177, 187, 187, 242, 247, 252, 253, 256, 260, 266, 267, 268, 273, 281, 284, 284, 287, 293, 297, 322, 324, 326, 327], "ζ = 1/2": [25, 29, 29, 33, 38, 43, 56, 57, 61, 65, 74, 76, 81, 83, 95, 95, 99, 107, 110, 111, 115, 117, 118, 120, 129, 129, 134, 135, 141, 142, 147, 149, 149, 151, 161, 161, 162, 164, 167, 169, 174, 174, 178, 178, 186, 186, 243, 245, 252, 253, 258, 259, 265, 266, 268, 272, 282, 282, 286, 286, 294, 296, 322, 324, 326, 327]}, "(0, ζ, 0)": {"ζ = 0": [0, 0, 0, 24, 36, 45, 47, 53, 60, 60, 67, 74, 85, 88, 89, 97, 98, 100, 104, 106, 111, 111, 120, 121, 128, 133, 134, 138, 139, 140, 144, 145, 153, 158, 158, 160, 160, 163, 166, 170, 174, 174, 176, 178, 188, 188, 242, 249, 252, 254, 255, 260, 266, 267, 268, 273, 280, 283, 285, 288, 292, 298, 323, 324, 326, 327], "ζ = 1/4*": [14, 16, 27, 29, 35, 41, 48, 54, 57, 65, 68, 76, 79, 85, 87, 95, 99, 101, 103, 109, 110, 111, 118, 119, 129, 132, 134, 136, 140, 143, 143, 147, 153, 154, 160, 160, 162, 163, 166, 169, 173, 174, 176, 178, 186, 188, 242, 247, 252, 252, 258, 261, 265, 267, 268, 273, 281, 283, 284, 288, 293, 297, 323, 324, 325, 327], "ζ = 1/2": [20, 26, 30, 36, 38, 41, 51, 56, 59, 63, 69, 72, 82, 82, 84, 87, 100, 102, 108, 109, 110, 111, 116, 118, 130, 130, 133, 135, 141, 142, 148, 149, 151, 151, 160, 162, 162, 164, 167, 167, 173, 174, 177, 178, 186, 188, 243, 245, 252, 252, 259, 261, 265, 266, 268, 273, 283, 283, 284, 287, 294, 296, 323, 324, 325, 327]}, "(0, 0, ζ)": {"ζ = 0": [0, 0, 0, 24, 36, 45, 47, 53, 60, 61, 67, 75, 84, 88, 89, 97, 98, 100, 104, 106, 111, 111, 120, 121, 128, 133, 134, 138, 139, 140, 144, 145, 153, 158, 158, 160, 160, 163, 166, 170, 174, 174, 176, 178, 188, 188, 242, 249, 252, 254, 255, 260, 266, 267, 268, 273, 280, 283, 285, 289, 292, 298, 323, 324, 326, 327], "ζ = 1/4*": [14, 15, 28, 31, 33, 41, 50, 54, 59, 64, 68, 76, 78, 86, 88, 96, 98, 100, 104, 108, 110, 111, 118, 119, 129, 132, 134, 136, 140, 142, 143, 147, 153, 154, 159, 160, 162, 164, 166, 169, 174, 174, 176, 178, 187, 188, 243, 248, 251, 253, 257, 260, 265, 267, 268, 273, 281, 284, 284, 288, 293, 297, 322, 324, 326, 327], "ζ = 1/2": [20, 25, 26, 38, 40, 41, 52, 54, 60, 65, 66, 70, 81, 83, 86, 91, 99, 100, 107, 109, 110, 112, 116, 117, 129, 132, 133, 135, 140, 142, 147, 149, 150, 151, 160, 160, 162, 164, 166, 168, 174, 174, 177, 178, 186, 188, 243, 246, 251, 253, 259, 261, 264, 266, 269, 273, 282, 282, 286, 287, 294, 295, 322, 324, 326, 327]}}, "density_of_states": {"bin_width_cm-1": 20, "percent_of_modes": [1, 6, 6, 5, 9, 9, 8, 9, 14, 3, 0, 0, 8, 7, 9, 0, 6]}, "mean_frequency_cm-1": 165, "mean_frequency_by_element_cm-1": {"Nb": 234, "Se": 150}, "debye_temperature_of_the_mean_frequency_K": 316, "widest_gap_cm-1": 52, "branch_groups": [{"branches": 44, "range_cm-1": [0, 178], "kinetic_energy_percent": {"Se": 94}}, {"branches": 2, "range_cm-1": [185, 189], "kinetic_energy_percent": {"Se": 97}}, {"branches": 10, "range_cm-1": [241, 273], "kinetic_energy_percent": {"Se": 53, "Nb": 47}}, {"branches": 6, "range_cm-1": [280, 298], "kinetic_energy_percent": {"Nb": 56, "Se": 44}}, {"branches": 4, "range_cm-1": [322, 328], "kinetic_energy_percent": {"Se": 69, "Nb": 31}}], "zero_point_energy_meV_per_atom": 30.7, "vibrational_free_energy_meV_per_atom": {"50 K": 30, "100 K": 25, "200 K": 3, "298 K": -29, "600 K": -171, "1000 K": -419}, "vibrational_entropy_J_per_K_mol_atoms": {"50 K": 5.4, "100 K": 13.8, "200 K": 27.0, "298 K": 36.1, "600 K": 52.9, "1000 K": 65.5}, "isochoric_heat_capacity_J_per_K_mol_atoms": {"50 K": 8.2, "100 K": 15.9, "200 K": 21.7, "298 K": 23.4, "600 K": 24.5, "1000 K": 24.8}, "isochoric_specific_heat_at_298_K_J_per_g_K": 0.287, "mean_on_site_force_constant_N_per_m": {"Nb": 341, "Se": 134}, "rms_displacement_along_one_axis_at_298_K_Å": {"Nb": 0.107, "Se": 0.134}, "rms_displacement_along_one_axis_at_0_K_Å": {"Nb": 0.036, "Se": 0.047}, "rms_displacement_by_axis_at_298_K_Å": {"Nb": {"a": 0.109, "b": 0.108, "c": 0.107}, "Se": {"a": 0.137, "b": 0.136, "c": 0.134}}}, "ground_state": {"method": "r²SCAN+rVV10", "program": "dft", "energy_above_hull_meV_per_atom": 0, "magnetic_order": "none"}, "notes_on_the_results": {"notes": ["The optical frequencies at Γ are without the shift of the longitudinal modes, which takes none above the highest.", "The zone's boundary is listed only where a wave doubles the cell. The softest mode there has 79% of its kinetic energy on Se and 21% on Nb.", "The remaining notes are on the crystal's structure and ground state.", "At its size, the gap in r²SCAN+rVV10 is typically 20 to 40% too narrow, by our tests, and can be under half the real one."]}, "run_times": {"this_property": ["r²SCAN+rVV10 single point, 298 runs: from 46 s (22 atoms, 128 k-points) to 2.1 min (44 atoms, 64 k-points) on 16 vCPUs, summing to 6.2 h.", "r²SCAN DFPT permittivity and Born charges with their ground state (22 atoms, 48 k-points, further k-points of its own for the field's response): 2.5 min on 16 vCPUs (AMD EPYC).", "phonopy, phonon spectrum and thermal properties from given force constants (22 atoms): 8 s on 4 vCPUs (AMD EPYC).", "phonopy, phonon density of states from given force constants (22 atoms): 4 s on 4 vCPUs (AMD EPYC).", "phonopy, phonon dispersion from given force constants (22 atoms): 2 s on 4 vCPUs (AMD EPYC).", "Together these used 101 vCPU-hours."]}}